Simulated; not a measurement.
{"formula": "La2PdPt4Sn3", "space_group": "P-4m2", "property": "Bader charges", "method": {"name": "r²SCAN, with Bader's analysis of the density", "program": "our DFT code", "known_error": "In our tests on over 100 crystals, our DFT code's and VASP's mean charges of an element differed by 0.01 e in the median, and by about 0.3 e at most, in perchlorates, where our DFT code's match a calculation with all the electrons."}, "notes": ["Sites are numbered by element in the order of the structure's list, and are given only where an element's atoms differ by 0.05 e or more.", "A Bader charge is not an oxidation state: in a salt it's usually smaller, and in an alloy it also counts how the atoms share the space.", "Our own script averages the atoms' charges, and gives any maximum of the density on a bond between two like atoms of a non-metal or metalloid to those atoms.", "Electrons between the atoms, as in an electride, count as an atom's unless the density has a maximum there.", "The values leave out spin–orbit coupling."], "values": {"mean_charges_e": {"La": 1.68, "Pd": -0.37, "Pt": -1.14, "Sn": 0.52}, "charges_of_unlike_sites_e": {"Pt1": -1.0, "Pt2": -1.0, "Pt3": -1.28, "Sn1": 0.43, "Sn2": 0.57}, "mean_basin_volumes_Å3": {"La": 22.3, "Pd": 19.3, "Pt": 24.5, "Sn": 19.3}}, "structure": {"cell": {"a": 4.418, "c": 11.27}, "sites": [["La", "2g", 0, 0.5, 0.2363], ["Pd", "1a", 0, 0, 0], ["Pt", "1c", 0.5, 0.5, 0.5], ["Pt", "1d", 0, 0, 0.5], ["Pt", "2g", 0, 0.5, 0.8587], ["Sn", "1b", 0.5, 0.5, 0], ["Sn", "2g", 0, 0.5, 0.629]], "relaxed_in": "r²SCAN", "starting_structure": "a calculated one from the Alexandria database"}, "ground_state": {"method": "r²SCAN", "program": "our DFT code", "energy_above_hull_meV_per_atom": 68, "magnetic_order": "none"}, "run_times": {"this_property": ["Our DFT code, r²SCAN single point with Bader charges (10 atoms, 384 k-points): 38 s on 4 vCPUs (AMD EPYC)."]}}